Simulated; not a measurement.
{"formula": "AlCrSe3", "space_group": "P2_1/m", "property": "Bader charges", "method": {"name": "r²SCAN+rVV10, with Bader's analysis of the density", "program": "our DFT code", "known_error": "In our tests on over 100 crystals, our DFT code's and VASP's mean charges of an element differed by 0.01 e in the median, and by about 0.3 e at most, in perchlorates, where our DFT code's match a calculation with all the electrons."}, "notes": ["Sites are numbered by element in the order of the structure's list, and are given only where an element's atoms differ by 0.05 e or more.", "A Bader charge is not an oxidation state: in a salt it's usually smaller, and in an alloy it also counts how the atoms share the space.", "Our own script averages the atoms' charges, and gives any maximum of the density on a bond between two like atoms of a non-metal or metalloid to those atoms.", "The remaining notes are on the crystal's structure and ground state.", "Without a U, the gap in r²SCAN+rVV10 of a compound with moments on an open d shell can be several times too narrow.", "r²SCAN+rVV10 can choose the wrong magnetic order, or give one to a crystal that really has none."], "caution": "The crystal's structure or ground state is in some doubt; see the notes after the results.", "values": {"mean_charges_e": {"Al": 2.22, "Cr": 1.28, "Se": -1.17}, "charges_of_unlike_sites_e": {"Se1": -1.12, "Se2": -1.11, "Se3": -1.27}, "mean_basin_volumes_Å3": {"Al": 6.4, "Cr": 10.8, "Se": 33.3}}, "structure": {"cell": {"a": 6.253, "b": 3.726, "c": 10.147, "beta": 96.9}, "sites": [["Al", "2e", 0.0144, 0.25, 0.2468], ["Cr", "2e", 0.5336, 0.25, 0.6635], ["Se", "2e", 0.2659, 0.25, 0.4488], ["Se", "2e", 0.6383, 0.25, 0.2179], ["Se", "2e", 0.8356, 0.25, 0.8573]], "relaxed_in": "r²SCAN+rVV10", "starting_structure": "a calculated one from the Alexandria database"}, "ground_state": {"method": "r²SCAN+rVV10", "program": "our DFT code", "energy_above_hull_meV_per_atom": 60, "magnetic_order": "antiferromagnetic"}, "notes_on_the_results": {"notes": ["The remaining notes are on the crystal's structure and ground state.", "The crystal lies 60 meV per atom above another structure of this formula, one built by analogy with a form of GaCrSe₃, in space group Pnma."]}, "run_times": {"this_property": ["Our DFT code, r²SCAN+rVV10 single point with Bader charges (20 atoms, 84 k-points, spin-polarised): 48 s on 16 vCPUs (Intel Xeon)."]}}